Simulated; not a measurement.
{"formula": "Ba2Ti4O9F2", "space_group": "C2/m", "property": "point defect", "of": {"defect": "S on F's site"}, "method": {"name": "HSE06 supercell at one k-point, with the atoms held where r²SCAN left them after a search in PBEsol, and corrected for its size", "program": "VASP 6.6.1, with our DFT code for the band gap and the permittivities, and pydefect 0.10.1 for the correction"}, "notes": ["Charges from +3 to −1 were calculated, in a supercell of 85 atoms whose images lie 10.4 Å apart. There, at one mean-value k-point, away from Γ, VASP relaxed 15 defect structures with PBEsol, and then, with r²SCAN, the best at each charge that the defect held. A relaxation stops, often at its first step in the second functional, once it is predicted to gain under 4 meV more in the first or 8 meV in the second, and that gain is counted. One that runs out of steps may have up to 50 meV left. The size correction (after Kumagai and Oba) uses a static permittivity of 23 to 61 by axis.", "In such a compound of Ti, HSE06's gap may be too wide as well as too narrow, and the levels' depths err with it.", "The remaining notes are on the crystal's structure and ground state.", "The gap in r²SCAN is typically 20 to 30% too narrow, by our tests."], "caution": "Some of these results are doubtful; see the notes after them.", "structure": {"cell": {"a": 14.779, "b": 3.906, "c": 10.372, "beta": 133.64}, "sites": [["Ba", "4i", 0.4267, 0, 0.1461], ["Ti", "4i", 0.1182, 0, 0.5467], ["Ti", "4i", 0.1665, 0, 0.2333], ["O", "2a", 0, 0, 0], ["O", "4i", 0.0618, 0, 0.6602], ["O", "4i", 0.1194, 0, 0.35], ["O", "4i", 0.3045, 0, 0.7565], ["O", "4i", 0.3536, 0, 0.4359], ["F", "4i", 0.2154, 0, 0.0759]], "relaxed_in": "r²SCAN", "starting_structure": "a guess, made by putting other elements into another crystal's structure, and relaxing or resizing it with learned potentials"}, "values": {"host_band_gap_eV": 4.11, "stable_charges": [3, 1, -1], "further_charges_may_be_stable": true, "transition_levels": [{"charges": "+3/+1", "above_valence_band_eV": 2.55, "below_conduction_band_eV": 1.56}, {"charges": "+1/-1", "above_valence_band_eV": 2.79, "below_conduction_band_eV": 1.33}]}, "ground_state": {"method": "r²SCAN", "program": "our DFT code", "energy_above_hull_meV_per_atom": 2, "magnetic_order": "none"}, "notes_on_the_results": {"notes": ["VASP then ran HSE06 on five of the defect's structures and on the perfect cell, with the atoms held. Those are the states that were stable in r²SCAN or might become so, and the hybrid hasn't tested any other charge. The valence-band top is the perfect cell's highest level, moved by r²SCAN's step from its k-point to the true top, and the gap of 4.1 eV is HSE06's by our DFT code.", "As the Fermi level rises through the gap, the defect's charge goes from +3 to +1, then −1. (+3/+1) lies 2.55 eV above the valence-band top and 1.56 eV below the conduction-band bottom. It takes more than one electron at once (negative U), and there the charge +2 lies 0.33 eV higher. (+1/−1) lies 2.79 eV above the valence-band top and 1.33 eV below the conduction-band bottom. It takes more than one electron at once (negative U), and there the charge 0 lies 0.42 eV higher.", "Counting from the valence-band top, the study from r²SCAN's energies, in the same gap, has (+3/+1) at 2.40 eV; (+1/−1) at 2.63 eV.", "At a charge of −1, it has 1 Ti at 2.24 Å and 3 Ba at 2.84 to 2.87 Å, where F had 1 Ti at 2.19 Å and 3 Ba at 2.62 to 2.67 Å. At a charge of +1, it has 1 O at 1.66 Å and 1 Ba at 2.84 Å, where F had 1 Ti at 2.19 Å and 3 Ba at 2.62 to 2.67 Å (of which 2 Ba are now 2.93 to 3.21 Å away and 1 Ti is now 2.44 Å away), and lies 0.6 Å off the site, and one O atom has moved 0.8 Å towards the defect's site. At a charge of +3, it has 2 O at 1.57 to 1.64 Å and 1 Ba at 2.86 Å, where F had 1 Ti at 2.19 Å and 3 Ba at 2.62 to 2.67 Å (of which 2 Ba are now 3.41 to 3.70 Å away and 1 Ti is now 2.51 Å away), and lies 1.2 Å off the site.", "At a charge of +2, HSE06 leaves a force of 0.8 eV/Å, net of any in the perfect cell, on an atom of a localised state that misses being stable by 0.33 eV, so that state might gain up to some tenths of an eV by relaxing.", "No charge more positive than +3 was calculated, though it may reach one, so a level may be missing. Only the nearest neighbours are listed, so longer bonds may be left out."], "on_the_method": {"known_error": "Only two deep acceptors' levels were checked, which were 0.06 and 0.13 eV deeper than measured."}}, "run_times": {"this_property": ["Our DFT code, r²SCAN single point (17 atoms, 48 k-points): 12 s on 4 vCPUs (Intel Xeon).", "Our DFT code, HSE06 single point with band energies (17 atoms, 60 k-points, bands at 6 k-points): 3.1 min on 16 vCPUs (Intel Xeon).", "Our DFT code, r²SCAN single point with band energies (17 atoms, 81 k-points, bands at 4 k-points): 19 s on 4 vCPUs (AMD EPYC).", "Our DFT code, r²SCAN DFPT Γ-point phonons, permittivity and Born charges with their ground state (17 atoms, 48 k-points, further k-points of its own for the field's response): 38 s on 16 vCPUs (Intel Xeon).", "pydefect, finite-size charge corrections, 20 runs: 2 to 3 s each on 4 vCPUs, summing to 52 s.", "Its runs, timed or not, include those on the perfect crystal, and the semilocal search for the defect's structures."]}}